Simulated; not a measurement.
{"formula": "ScNb2Ga2", "space_group": "P4/mbm", "property": "orbital make-up of the electronic states", "method": {"name": "r²SCAN, with Löwdin's projections of the states", "program": "our DFT code", "known_error": "In our tests on 61 crystals, our DFT code and VASP agreed within 0.05 eV on a centre and 1 point on a share nine times in ten, but another choice of orbitals often changes a share by 10 to 60% of itself, and typically moves a centre by 0.1 eV, or by 0.3 for an early metal's d and 0.7 for a metal's p."}, "notes": ["Our DFT code projects the states on free atoms' orbitals, made orthogonal by Löwdin's method, and our own script averages over energy, so counts and shares are approximate.", "A shell's centre is the mean energy of the middle 80% of its filled states, over all its element's atoms, and its marks are the means around their 10% and 90% points. Its count includes its share of the bonds, so a formally empty shell has one too.", "Energies are from the Fermi level, and states are counted down to −17 eV. A shell may have gaps between its marks, so its centre is a mean and needn't be a level. Weight in a distant band can pull a mark far out, and the centre too.", "Densities of states are of both spins, and are converged to about 5%, except beside narrow peaks and in dips. Those at the Fermi level are averaged over about 0.1 eV, so beside a steep edge they take in its tail.", "The rest of the states lies in shells that aren't named, such as most elements' outer s, or in no orbital, as between the atoms. Most metals' empty p shells aren't projected on, so their neighbours' counts and shares take in part of that weight.", "The d shell of Sc is wide enough to take in part of the neighbours' states, so its weight in the filled states and at the Fermi level can be too high."], "caution": "The crystal's structure or ground state is in some doubt; see the notes after the results.", "values": {"filled_shells": {"Sc 3d": {"electrons_per_atom": 1.8, "centre_eV": -1.21, "lower_mark_eV": -4.3, "upper_mark_eV": -0.2}, "Nb 4d": {"electrons_per_atom": 4.4, "centre_eV": -1.55, "lower_mark_eV": -4.7, "upper_mark_eV": -0.3}, "Ga 4s": {"electrons_per_atom": 1.0, "centre_eV": -6.74, "lower_mark_eV": -8.6, "upper_mark_eV": -3.8}, "Ga 4p": {"electrons_per_atom": 2.3, "centre_eV": -2.44, "lower_mark_eV": -5.7, "upper_mark_eV": -0.9}}, "states_at_the_fermi_level_per_eV_per_atom": 0.66, "mean_states_per_eV_per_atom_in_ranges_from_the_fermi_level": {"−1.5 to 0 eV": 1.01, "−0.3 to 0 eV": 0.9, "0 to 0.3 eV": 0.73, "0 to 1.5 eV": 0.47}, "shares_at_the_fermi_level_percent": {"Nb 4d": 69, "Sc 3d": 20, "Ga 4p": 7, "the rest": 5}, "states_at_the_fermi_level_per_eV_per_atom_of_its_element": {"Sc 3d": 0.66, "Nb 4d": 1.14, "Ga 4s": 0.007, "Ga 4p": 0.11}}, "structure": {"cell": {"a": 7.09, "c": 3.506}, "sites": [["Sc", "2a", 0, 0, 0], ["Nb", "4h", 0.1717, 0.6717, 0.5], ["Ga", "4g", 0.3742, 0.8742, 0]], "relaxed_in": "r²SCAN", "starting_structure": "a calculated one from the Alexandria database"}, "ground_state": {"method": "r²SCAN", "program": "our DFT code", "energy_above_hull_meV_per_atom": 113, "magnetic_order": "ferromagnetic"}, "notes_on_the_results": {"notes": ["Within 1.5 eV of the Fermi level the density of states, per eV and atom and averaged over about 0.1 eV, is highest (1.21) at −1.35 eV. It stays above half of that from −2.33 to +0.42 eV, which reaches beyond those 1.5 eV. Within 1.5 eV of the Fermi level it is lowest (0.29) at +0.95 eV.", "The remaining notes are on the crystal's structure and ground state.", "DFT often gives a metal weak moments that the real one lacks, so this one's may not be real."]}, "run_times": {"this_property": ["Our DFT code, r²SCAN single point with density of states (10 atoms, 250 k-points, 1,900-point k-mesh for the density of states, spin-polarised): 2.0 min on 16 vCPUs (Intel Xeon)."]}}